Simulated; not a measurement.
{"material": "amorphous Co₇₃Fe₁₅B₁₂", "nominal_atomic_percent": {"B": 12.0, "Co": 73.0, "Fe": 15.0}, "how_its_cells_were_made": "The learned potential PET-OMat-S 1.0 cooled 4 melts of about 100 atoms (starting temperature 2700 to 2900 K) at 74 to 80 K/ps, with its pressure corrected to DFT's, to 45% of their starting temperature, and then to 300 K in a few ps. VASP, in r²SCAN at one k-point, with collinear spin from a ferromagnetic start, then relaxed each glass's atoms and volume at 0 K. So fast a quench leaves more disorder than a real glass has, and the composition may really crystallise or unmix.", "cell": "Number 1 of 4. One cell's values scatter about the glass's.", "atoms_in_the_cell": {"B": 12, "Co": 72, "Fe": 15}, "structure": {"method": "A learned potential's quench, relaxed in r²SCAN by VASP.", "cubic_cell_side_angstrom": 10.108, "positions_angstrom": {"B": [[0.66, 1.27, 8.47], [7.77, 1.11, 8.91], [5.76, 5.77, 1.69], [2.46, 4.12, 4.82], [6.69, 9.69, 2.15], [9.47, 8.63, 9.86], [8.6, 4.63, 1.72], [5.13, 5.04, 5.88], [0.41, 10.05, 5.82], [9.78, 1.29, 1.79], [4.67, 2.17, 8.15], [6.19, 2.66, 1.07]], "Co": [[4.74, 10.0, 1.98], [2.55, 3.41, 0.45], [2.58, 9.86, 2.96], [7.65, 6.93, 7.52], [2.68, 2.15, 4.49], [3.88, 6.24, 2.5], [2.57, 10.07, 5.34], [6.94, 4.77, 0.26], [7.2, 8.96, 6.52], [3.22, 8.21, 1.14], [8.37, 2.73, 0.85], [1.64, 1.92, 2.33], [9.01, 1.45, 5.26], [6.85, 3.97, 2.51], [2.06, 5.7, 1.17], [6.41, 1.62, 2.9], [1.04, 5.61, 3.83], [6.46, 1.2, 5.35], [4.64, 1.69, 0.01], [9.87, 5.67, 7.91], [2.74, 4.12, 2.87], [1.57, 9.67, 7.37], [5.87, 5.52, 8.1], [3.98, 2.14, 2.33], [1.22, 9.62, 9.53], [8.11, 8.53, 1.3], [8.82, 2.54, 3.17], [4.32, 6.19, 10.07], [4.15, 1.53, 6.31], [6.55, 2.75, 9.1], [7.28, 5.21, 5.98], [4.07, 8.26, 4.04], [2.64, 1.86, 8.55], [1.06, 3.51, 8.15], [3.83, 10.05, 8.15], [7.94, 4.54, 8.21], [5.03, 9.49, 6.01], [4.68, 4.12, 1.31], [0.52, 9.23, 1.67], [4.51, 0.67, 4.13], [6.43, 7.13, 10.04], [8.82, 5.06, 3.82], [2.77, 0.58, 0.69], [7.6, 9.02, 8.99], [5.52, 7.08, 5.84], [5.7, 3.36, 6.83], [8.94, 9.09, 5.15], [9.62, 8.13, 7.68], [8.48, 0.15, 2.94], [5.76, 5.58, 3.87], [0.59, 3.25, 4.38], [5.63, 7.82, 2.09], [6.45, 9.21, 4.04], [5.12, 9.18, 9.97], [9.95, 6.31, 1.68], [1.36, 4.99, 6.23], [6.8, 0.72, 0.55], [9.56, 6.49, 5.68], [5.41, 7.97, 8.02], [1.53, 7.05, 7.25], [9.17, 0.44, 0.04], [0.4, 3.91, 2.08], [3.34, 8.13, 6.47], [1.81, 7.54, 2.86], [0.72, 2.08, 0.21], [3.77, 5.99, 7.31], [8.65, 6.71, 9.72], [9.35, 3.87, 6.24], [9.17, 2.56, 8.71], [4.29, 3.99, 9.02], [7.26, 3.31, 4.73], [7.61, 6.37, 2.14]], "Fe": [[9.18, 0.31, 7.49], [10.0, 4.58, 10.02], [2.22, 5.34, 8.89], [4.82, 3.34, 4.42], [1.23, 8.1, 5.08], [0.89, 7.22, 9.8], [7.47, 7.16, 4.56], [6.07, 0.54, 7.92], [9.47, 7.82, 3.34], [1.1, 1.88, 6.38], [3.08, 7.95, 8.93], [0.54, 0.54, 3.83], [3.37, 6.01, 4.84], [7.73, 2.26, 7.0], [3.29, 3.71, 6.71]]}}, "density": {"method": "The volume that VASP's r²SCAN gave after the learned potential's quench.", "known_error": "Against 31 measured amorphous metals it was 3% high on average, and its root-mean-square error in a change was 9%.", "g_per_cm3": 8.38}}